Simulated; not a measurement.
{"formula": "Sr3Cu3(PO4)4", "space_group": "C2/c", "property": "effective masses", "method": {"name": "r²SCAN without spin–orbit coupling or phonons, as the bare bands' conductivity masses, averaged over each edge's carriers at 300 K", "program": "The DFT code and BoltzTraP2 26.3.1", "known_error": "We have no test on magnets or on bands as narrow as its electrons' and holes', whose masses depend strongly on the functional, and whose real carriers often hop as small polarons."}, "notes": ["A carrier's mass is the harmonic mean over directions.", "The distance to the next band is the least at one k-point, among the states within 0.1 eV of the edge.", "The moments are held in their order, which a real crystal may have lost at 300 K. Another order, even of nearly the same energy, can halve or double a heavy mass.", "Values are capped at 50 mₑ. A heavier mass is only rough, and the interpolation's noise can make it far too light.", "The remaining notes are on the crystal's structure and ground state.", "r²SCAN can choose the wrong magnetic order, or give one to a crystal that really has none."], "caution": "Some of these results are doubtful; see the notes after them.", "values": {"electron_mass_mₑ": 28, "electron_masses_by_direction_mₑ": {"along b": 9.5, "along c": "over 50", "normal to the bc plane": "over 50"}, "electron_density_of_states_mass_mₑ": 12, "effective_density_of_conduction_states_at_300_K_per_cm3": 1e+21, "distance_to_the_next_conduction_band_of_its_spin_eV": 0.0, "hole_mass_mₑ": 4.5, "hole_masses_by_direction_mₑ": {"along b": 1.5, "along c": "over 50", "normal to the bc plane": "over 50"}, "hole_density_of_states_mass_mₑ": 7.0, "effective_density_of_valence_states_at_300_K_per_cm3": 4.7e+20, "distance_to_the_next_valence_band_of_its_spin_eV": 0.0}, "structure": {"cell": {"a": 18.144, "b": 4.923, "c": 17.304, "beta": 117.23}, "sites": [["Sr", "4e", 0, 0.215, 0.25], ["Sr", "8f", 0.1518, 0.1922, 0.138], ["Cu", "4c", 0.25, 0.25, 0], ["Cu", "8f", 0.1014, 0.2393, 0.4701], ["P", "8f", 0.018, 0.2991, 0.6009], ["P", "8f", 0.2198, 0.2436, 0.3808], ["O", "8f", 0.0067, 0.3903, 0.1133], ["O", "8f", 0.0485, 0.1504, 0.6872], ["O", "8f", 0.063, 0.1889, 0.9702], ["O", "8f", 0.0913, 0.2877, 0.5768], ["O", "8f", 0.1351, 0.2897, 0.3783], ["O", "8f", 0.2146, 0.0726, 0.5443], ["O", "8f", 0.2189, 0.3232, 0.296], ["O", "8f", 0.2486, 0.0542, 0.9043]], "relaxed_in": "r²SCAN", "starting_structure": "a calculated one from the Materials Project"}, "ground_state": {"method": "r²SCAN", "program": "dft", "energy_above_hull_meV_per_atom": 6, "magnetic_order": "antiferromagnetic"}, "notes_on_the_results": {"notes": ["Electrons: 9.49 mₑ along b, 2700 along c and 24000 normal to the bc plane, with a harmonic mean of 28.4. Their density-of-states mass, with all bands and valleys, is 11.9 mₑ. Two bands of one spin meet at the edge.", "Holes: 1.51 mₑ along b, 620 along c and 28000 normal to the bc plane, with a harmonic mean of 4.53. Their density-of-states mass, with all bands and valleys, is 7.02 mₑ. Two bands of one spin meet at the edge.", "The gap of these bands, 1.09 eV, is well under HSE06's, 3.57, but HSE06 can overstate the gaps of such compounds, so either may be the nearer.", "The magnetic cell is twice as large as the crystal's primitive cell. That folds the bands, so the next band can be the same one, brought from another wavevector.", "The remaining notes are on the crystal's structure and ground state.", "Without a U, the gap in r²SCAN of a compound with moments on an open d shell can be several times too narrow."]}, "run_times": {"this_property": ["r²SCAN single point with band energies, 10 runs (104 atoms, 32 k-points, spin-polarised): from 98 s (bands at 2 k-points) to 16 min (bands at 108 k-points) on 16 vCPUs, summing to 81 min.", "BoltzTraP2, band interpolation and Boltzmann transport (104 atoms, 28 bands, 189 irreducible k-points): 3 s on 4 vCPUs (AMD EPYC).", "Together these used 22 vCPU-hours."]}}